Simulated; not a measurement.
{"formula": "Bi2OSe2", "space_group": "Cmc2_1", "property": "Raman spectrum", "method": {"name": "harmonic modes at Γ, from force constants by displacements in r²SCAN+rVV10, and Born charges and Raman tensors by perturbation theory in r²SCAN, with Placzek's formula for a powder's areas at 532 nm and 300 K, off resonance", "program": "The DFT code, with our own scripts for the modes, their symmetries and their areas", "known_error": "In our tests on 40 insulators, half of 110 measured Raman lines were met within 1.4%, and nine in ten within 7%; the line of largest area was the one that is measured strongest in 8 of 10 crystals (whose spectra we took from memory), and no efficiency was set against a measured one."}, "notes": ["Strongest means of largest area. Widths aren't calculated, and a narrow line may stand taller.", "Only a few kinds of bond are examined in naming a mode's motion, so it may also stretch others.", "The vibrations are calculated without spin–orbit coupling, which can shift them with such heavy atoms.", "Stability away from Γ wasn't calculated.", "The remaining notes are on the crystal's structure and ground state.", "Without spin–orbit coupling, the gap in r²SCAN+rVV10 of a compound of Pb, Bi or Po can be far wider than the real one, as it is in PbTe and Bi₂Te₃.", "With spin–orbit coupling a gap in r²SCAN+rVV10 is usually too narrow, so it needn't be nearer the real one than the gap without."], "caution": "Some of these results are doubtful; see the notes after them.", "structure": {"cell": {"a": 3.993, "b": 15.716, "c": 7.801}, "sites": [["Bi", "4a", 0, 0.0568, 0], ["Bi", "4a", 0, 0.3316, 0.1551], ["O", "4a", 0, 0.1012, 0.7345], ["Se", "4a", 0, 0.2946, 0.5158], ["Se", "4a", 0, 0.4493, 0.8673]], "relaxed_in": "r²SCAN+rVV10", "starting_structure": "a calculated one from the Alexandria database"}, "values": {"lines_allowed_by_symmetry": 27, "strongest_line_cm-1": 161, "strongest_line_percent_of_area": 17, "strongest_line_efficiency_1e-9_per_cm_per_sr": 6900, "total_efficiency_1e-9_per_cm_per_sr": 42000, "lines": [{"frequency_cm-1": 33, "symmetry": "A2", "area_percent_of_strongest": null, "kinetic_energy_and_motion": "Bi 99%"}, {"frequency_cm-1": 38, "symmetry": "A1", "area_percent_of_strongest": null, "kinetic_energy_and_motion": "Bi 83%, Se 17%"}, {"frequency_cm-1": 40, "symmetry": "B2", "area_percent_of_strongest": null, "kinetic_energy_and_motion": "Bi 68%, Se 27%"}, {"frequency_cm-1": 52, "symmetry": "A2", "area_percent_of_strongest": 44, "kinetic_energy_and_motion": "Bi 89%"}, {"frequency_cm-1": 52, "symmetry": "B1", "area_percent_of_strongest": 36, "kinetic_energy_and_motion": "Bi 85%"}, {"frequency_cm-1": 71, "symmetry": "B2", "area_percent_of_strongest": 8, "kinetic_energy_and_motion": "Bi 63%, Se 37%"}, {"frequency_cm-1": 77, "symmetry": "B1", "area_percent_of_strongest": 11, "kinetic_energy_and_motion": "Se 61%, Bi 36%"}, {"frequency_cm-1": 82, "symmetry": "A1", "area_percent_of_strongest": 45, "kinetic_energy_and_motion": "Bi 83%"}, {"frequency_cm-1": 98, "symmetry": "A1", "area_percent_of_strongest": 71, "kinetic_energy_and_motion": "Se 65%, Bi 35%"}, {"frequency_cm-1": 100, "symmetry": "B2", "area_percent_of_strongest": 3, "kinetic_energy_and_motion": "Se 53%, Bi 47%"}, {"frequency_cm-1": 101, "symmetry": "A2", "area_percent_of_strongest": 6, "kinetic_energy_and_motion": "Se 98%"}, {"frequency_cm-1": 103, "symmetry": "A1", "area_percent_of_strongest": 22, "kinetic_energy_and_motion": "Bi 63%, Se 36%"}, {"frequency_cm-1": 110, "symmetry": "B2", "area_percent_of_strongest": 50, "kinetic_energy_and_motion": "Se 62%, Bi 34%"}, {"frequency_cm-1": 124, "symmetry": "A1", "area_percent_of_strongest": 36, "kinetic_energy_and_motion": "Se 68%, Bi 28%"}, {"frequency_cm-1": 134, "symmetry": "B1", "area_percent_of_strongest": 44, "kinetic_energy_and_motion": "Se 92%"}, {"frequency_cm-1": 135, "symmetry": "B2", "area_percent_of_strongest": 2, "kinetic_energy_and_motion": "Bi 82%, Se 16%"}, {"frequency_cm-1": 136, "symmetry": "A2", "area_percent_of_strongest": 7, "kinetic_energy_and_motion": "Se 90%"}, {"frequency_cm-1": 140, "symmetry": "A1", "area_percent_of_strongest": 25, "kinetic_energy_and_motion": "Se 90%"}, {"frequency_cm-1": 161, "symmetry": "A1", "area_percent_of_strongest": 100, "kinetic_energy_and_motion": "Se 79%, Bi 20%"}, {"frequency_cm-1": 162, "symmetry": "B2", "area_percent_of_strongest": 24, "kinetic_energy_and_motion": "Se 89%"}, {"frequency_cm-1": 175, "symmetry": "B2", "area_percent_of_strongest": 5, "kinetic_energy_and_motion": "Se 79%, Bi 19%"}, {"frequency_cm-1": 254, "symmetry": "A1", "area_percent_of_strongest": 19, "kinetic_energy_and_motion": "O 89%"}, {"frequency_cm-1": 256, "symmetry": "B2", "area_percent_of_strongest": 5, "kinetic_energy_and_motion": "O 85%"}, {"frequency_cm-1": 289, "symmetry": "B1", "area_percent_of_strongest": 1, "kinetic_energy_and_motion": "O 94%; stretches Bi–O"}, {"frequency_cm-1": 305, "symmetry": "A2", "area_percent_of_strongest": 22, "kinetic_energy_and_motion": "O 99%; stretches Bi–O"}, {"frequency_cm-1": 441, "symmetry": "A1", "area_percent_of_strongest": 13, "kinetic_energy_and_motion": "O 95%; stretches Bi–O"}, {"frequency_cm-1": 464, "symmetry": "B2", "area_percent_of_strongest": 5, "kinetic_energy_and_motion": "O 97%; stretches Bi–O"}], "optical_modes_by_where_symmetry_allows_them": {"Raman": "5A2", "Raman and infrared": "9A1 + 4B1 + 9B2"}, "mean_electronic_permittivity": 12.23}, "ground_state": {"method": "r²SCAN+rVV10", "program": "dft", "energy_above_hull_meV_per_atom": 70, "magnetic_order": "none"}, "notes_on_the_results": {"notes": ["Its lines under 50 cm⁻¹ aren't counted among the strongest, in the shares or in the efficiencies. They lie close to the laser's own line, and their areas go nearly as the inverse square of an unsure frequency. As calculated, and in percent of the strongest line above 50 cm⁻¹, those areas are 196 at 33, 91 at 38 and 10 at 40 cm⁻¹.", "The line at 98 cm⁻¹ is 71% as strong as the strongest, so the calculation's error could make them change places.", "A spectrum might not resolve the strongest and the line at 162.4 cm⁻¹. As one line, they would have an efficiency of 8547 × 10⁻⁹ per cm and steradian, but only vibrations that symmetry makes equal count as one line here.", "In the vibration at 161 cm⁻¹, with the largest move of an atom taken as 0.1 Å, the first-order changes of length include −0.01 to +0.09 Å for Bi–Se (2.81 to 3.07 Å long, and changing most at 2.81).", "For the three strongest lines above 50 cm⁻¹, the sites with at least 15% of the kinetic energy are: Se2 (76%) and Bi1 (18%) in the A1 line at 161 cm⁻¹; Se1 (64%) and Bi2 (20%) in the A1 line at 98 cm⁻¹; Se2 (33%), Se1 (29%) and Bi2 (22%) in the B2 line at 110 cm⁻¹. An element's sites are numbered in the structure's order.", "With a least direct gap of only 1.41 eV in r²SCAN+rVV10, the Raman strengths are rough, and in our test a gap of 1.2 eV gave ZnO the wrong strongest line. They grow fast as a gap narrows, so any error in the gap shows in them, and a laser of 2.33 eV that is near the real gap, or above it, gives other strengths, by resonance.", "Polar modes are given at their transverse frequencies, with only the Raman area that is scattered within about 15 cm⁻¹ of those. Their longitudinal and oblique waves scatter at other frequencies, up to 483 cm⁻¹, and are left out of the lines, the total and the shares.", "The remaining notes are on the crystal's structure and ground state.", "Another structure of this formula, one from the Materials Project in space group P4/nmm, lies 37 meV per atom below the crystal."]}, "run_times": {"this_property": ["r²SCAN+rVV10 finite-difference Γ-point phonons with their ground state (10 atoms, 120 k-points): 2.1 min on 16 vCPUs (AMD EPYC).", "r²SCAN DFPT permittivity and Born charges with their ground state (10 atoms, 120 k-points, 300-point k-mesh for the density and further k-points of its own for the field's response): 99 s on 16 vCPUs (AMD EPYC).", "r²SCAN DFPT Raman tensors and χ⁽²⁾ with their ground state (10 atoms, 108 k-points, 1,008-point k-mesh for the density and further k-points of its own for the field's response): 4.9 min on 16 vCPUs (AMD EPYC).", "Together these used 2.3 vCPU-hours."]}}